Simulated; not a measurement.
{"formula": "Ca2MnSbO6", "space_group": "P2_1/m", "property": "a calculation that gave no result", "of": {"calculation": "a search for hops corrected by DFT", "settings": {"ion": "O", "by": "vacancy", "directions": 1}}, "method": {"name": "a search for hops corrected by DFT, for the crystal as relaxed in r²SCAN+U (U = 1.7 eV on Mn)", "program": "UPET 0.3.1, and the DFT code"}, "notes": ["The remaining notes are on the crystal's structure and ground state.", "A real form can lie above another if it is made at high pressure or temperature. DFT can also misrank two forms, as r²SCAN puts rutile above anatase, and hcp Co above bcc.", "In our tests on oxides, the gap in r²SCAN with a U missed measured ones by 0.5 eV on average, and was about as often too wide as too narrow.", "r²SCAN+U can choose the wrong magnetic order, or give one to a crystal that really has none."], "structure": {"cell": {"a": 5.525, "b": 7.615, "c": 5.613, "beta": 93.96}, "sites": [["Ca", "2e", 0.0205, 0.25, 0.56], ["Ca", "2e", 0.5081, 0.25, 0.0388], ["Mn", "2a", 0, 0, 0], ["Sb", "2d", 0.5, 0, 0.5], ["O", "2e", 0.6018, 0.25, 0.4625], ["O", "2e", 0.9194, 0.25, 0.9653], ["O", "4f", 0.1977, 0.0473, 0.2966], ["O", "4f", 0.32, 0.0497, 0.7787]], "relaxed_in": "r²SCAN+U (U = 1.7 eV on Mn)", "starting_structure": "a calculated one from the Materials Project"}, "ground_state": {"method": "r²SCAN+U", "program": "dft", "energy_above_hull_meV_per_atom": 14, "magnetic_order": "antiferromagnetic"}, "notes_on_the_results": {"notes": ["No barrier is given for O by vacancies, since DFT didn't settle the saddle in 10 steps from the learned potential's structure. The search ran in the learned potential PET-OMat, in a supercell of 80 atoms that repeats every 9.5 Å, with the crystal's lattice held. The vacancy is made by removing O²⁻, against a uniform background charge. As the potential relaxes it in this supercell, without DFT, the vacancy is lowest at O2. It is 0.66 eV higher at O4, 0.76 eV higher at O3 and 1.02 eV higher at O1. Energies are counted from the vacancy's lowest form, and the potential's values, in the same supercell, are in brackets. Those values and all of the potential's other figures below come from structures that the potential relaxed and DFT didn't. The vacancy's hops calculated in r²SCAN+U are one from O4 to O3, of 2.74 Å, with its saddle at 0.90 eV (1.21); one from O2 to O3, of 2.75 Å, at 1.23 eV (1.41); one from O4 to O3, of 2.82 Å, at 1.67 eV (1.01). DFT's steps broke off before they had settled the saddle at 1.67 eV, so that energy is only the last step's, and is no result. The potential's own energies, on structures that it relaxed and DFT didn't, give 1.41 eV in this supercell. Taken as they stand, DFT's give a path along b at 1.67 eV. That figure comes from a run that broke down, so it is no result. The potential's own figures are also in doubt, since the vacancy's forms shift against each other by 0.20 eV between supercells of 80 and 320 atoms. Within one search, any second potential only recalculates the energies, with no atom moved, and its figures aren't given here.", "The remaining notes are on the crystal's structure and ground state.", "Another structure of this formula, one from the Materials Project in space group P-1, lies 13 meV per atom below the crystal."]}, "run_times": {"this_calculation": ["The learned potential PET-OMat, relaxations and nudged elastic bands for a vacancy's hops, then single points of the smaller cell in MACE-MPA-0 (79 atoms, at least 9 paths, minima and saddles relaxed again with 319 atoms): 10 min on 16 vCPUs (AMD EPYC).", "The learned potential PET-OMat, finite-difference Hessian to precondition DFT's steps, 4 runs (79 atoms): 63 to 77 s each on 4 vCPUs (AMD EPYC), summing to 4.7 min.", "r²SCAN+U single point, 25 runs (79 atoms, 9 k-points, spin-polarised, charged cell): 36 to 75 s each on 16 vCPUs (AMD EPYC), summing to 24 min.", "Together these used 9.4 vCPU-hours."]}}